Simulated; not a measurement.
{"formula": "LiNbS2", "space_group": "P6_3/mmc", "property": "lattice thermal conductivity", "of": {"temperature_K": 300}, "method": {"name": "the phonons' Boltzmann equation with three-phonon, four-phonon and isotope scattering, and wave-like tunnelling between branches, on forces from r²SCAN", "program": "The DFT code, phono3py 4.13 and FourPhonon 1.3, with our own scripts for the force constants", "known_error": "In our test of r²SCAN near 300 K on 44 crystals that are bonded in three dimensions, it lay typically 13% above single crystals' measured values and 50% above polycrystals', and one in ten was off by a factor of 2."}, "notes": ["The conductivity is a mean over directions, for the perfect lattice as it is at 0 K, whether or not that survives to this temperature.", "The force constants were fitted to the forces in 78 randomly displaced supercells, with Born charges found by perturbation theory with r²SCAN.", "The strongest bonds set the cubic forces' share, which says little of a loosely held atom.", "The carriers' medians are weighted by the heat that each mode carries, and that of the free path needn't be the product of the other two. These medians follow whichever modes still carry the heat, so more scattering can raise them.", "The carriers' speed along a direction is only its part that way, and the figures that name no direction are of the mean.", "Branches are counted from the lowest at each wavevector.", "The phonons' mesh has 1,445 wavevectors, and a listed mode's share of the heat is that of all its equivalent wavevectors together. The modes nearest Γ also stand for the longer waves that the mesh misses, so their shares, and those of the lowest frequencies, depend on the mesh.", "Tunnelling between branches is in the conductivity, and is left out of the shares of the heat and of the medians.", "The grains' walls are taken to scatter every phonon. The values by axis within one grain include tunnelling.", "The crystal is taken as perfectly ordered, and any mixing of its elements on one kind of site, as in a solid solution, would usually lower the conductivity, and greatly if their masses differ widely.", "Wavevectors q are in the reciprocal axes of the conventional cell."], "structure": {"cell": {"a": 3.371, "c": 12.891}, "sites": [["Li", "2a", 0, 0, 0], ["Nb", "2b", 0, 0, 0.25], ["S", "4f", "1/3", "2/3", 0.1281]], "relaxed_in": "r²SCAN", "starting_structure": "a measured one from the Crystallography Open Database"}, "values": {"conductivity_W_per_m_K": 14, "conductivity_by_axis_W_per_m_K": {"a": 19, "b": 19, "c": 2.6}, "isotopically_pure_conductivity_W_per_m_K": 14, "conductivity_in_100_nm_grains_W_per_m_K": 9.5, "conductivity_by_axis_within_one_100_nm_grain_W_per_m_K": {"a": 13, "b": 13, "c": 1.9}, "frequency_below_which_heat_is_carried_in_100_nm_grains_cm-1": {"50%": 142, "90%": 184}, "percent_of_heat_by_the_lowest_three_branches_in_100_nm_grains": 51, "lattice_thermal_diffusivity_mm2_per_s": 6.1, "isochoric_heat_capacity_MJ_per_m3_K": 2.25, "heat_carriers": {"median_free_path_nm": 32, "median_speed_km_per_s": 3.3, "median_lifetime_ps": 12, "percent_of_heat_capacity_that_carries_half_the_heat": 3.9}, "heat_carriers_along_the_best_direction": {"median_speed_km_per_s": 2.9, "median_lifetime_ps": 12, "percent_of_heat_capacity_that_carries_half_the_heat": 2.4}, "heat_carriers_along_the_worst_direction": {"median_speed_km_per_s": 1.7, "median_lifetime_ps": 9.0, "percent_of_heat_capacity_that_carries_half_the_heat": 0.65}, "frequency_below_which_heat_is_carried_cm-1": {"50%": 132, "90%": 175}, "percent_of_heat_by_frequency_cm-1": {"0 to 50": 12, "50 to 75": 7, "75 to 100": 10, "100 to 125": 14, "125 to 150": 26, "150 to 175": 21, "175 to 200": 5, "200 to 225": 1, "over 225": 5}, "percent_of_heat_by_branch": {"1": 13, "2": 19, "3": 22, "4": 14, "5": 15, "6": 12, "7 to 24": 5}, "modes_that_carry_the_most_heat": [{"branch": 3, "at": "q = (1/17, 0, 0)", "equivalent_wavevectors": 6, "frequency_cm-1": 46, "speed_km_per_s": 6.7, "lifetime_ps": 58, "percent_of_heat": 5.1}, {"branch": 2, "at": "q = (1/17, 0, 0)", "equivalent_wavevectors": 6, "frequency_cm-1": 28, "speed_km_per_s": 4.1, "lifetime_ps": 72, "percent_of_heat": 2.3}, {"branch": 5, "at": "q = (2/17, 1/17, 1/5)", "equivalent_wavevectors": 24, "frequency_cm-1": 116, "speed_km_per_s": 5.4, "lifetime_ps": 12, "percent_of_heat": 1.5}, {"branch": 4, "at": "q = (1/17, 1/17, 0)", "equivalent_wavevectors": 6, "frequency_cm-1": 78, "speed_km_per_s": 6.1, "lifetime_ps": 27, "percent_of_heat": 1.4}, {"branch": 5, "at": "q = (2/17, 1/17, 0)", "equivalent_wavevectors": 12, "frequency_cm-1": 115, "speed_km_per_s": 5.6, "lifetime_ps": 19, "percent_of_heat": 1.4}, {"branch": 1, "at": "q = (1/17, 0, 1/5)", "equivalent_wavevectors": 12, "frequency_cm-1": 32, "speed_km_per_s": 3.7, "lifetime_ps": 27, "percent_of_heat": 1.2}, {"branch": 3, "at": "q = (1/17, 0, 1/5)", "equivalent_wavevectors": 12, "frequency_cm-1": 52, "speed_km_per_s": 6.1, "lifetime_ps": 9.1, "percent_of_heat": 1.1}, {"branch": 6, "at": "q = (3/17, 1/17, 1/5)", "equivalent_wavevectors": 24, "frequency_cm-1": 148, "speed_km_per_s": 4.4, "lifetime_ps": 13, "percent_of_heat": 1.1}], "heat_capacity_weighted_anharmonic_linewidth_percent_of_frequency": 1.4, "cubic_forces_at_classical_thermal_displacements_percent_of_harmonic": 14, "four_phonon_percent_of_heat_carrying_phonons_scattering": 8, "tunnelling_percent_of_conductivity": 1}, "ground_state": {"method": "r²SCAN", "program": "dft", "energy_above_hull_meV_per_atom": 0, "magnetic_order": "none"}, "notes_on_the_results": {"notes": ["The conductivity would be 10% higher without four-phonon scattering, and 1% higher in the relaxation-time approximation.", "Our own correction for the longest sound waves, which phono3py's mesh samples poorly, gives 6% of the conductivity.", "By the fitted force constants, the lowest optical mode at Γ is 59 cm⁻¹, moving the atoms mostly perpendicular to c, with 63% of its kinetic energy on Nb and 37% on S; and the lowest mode of the waves that double the cell, at A, is 40 cm⁻¹, moving the atoms mostly perpendicular to c, with 59% of its kinetic energy on Nb and 38% on S. A mode can be low because its atoms are heavy, so these shares needn't show which atom is held most loosely.", "A separate calculation of its harmonic spectrum, by frozen waves, found no imaginary mode at its own wavevectors.", "The remaining notes are on the crystal's structure and ground state.", "At its size, the gap in r²SCAN is typically 20 to 40% too narrow, by our tests, and can be under half the real one."]}, "run_times": {"this_property": ["Drawing of randomly displaced supercells: 1 s on 4 vCPUs (AMD EPYC).", "r²SCAN single point, 60 runs: from 6 s (32 atoms, 20 k-points) to 12 s (40 atoms, 24 k-points) on 16 vCPUs (AMD EPYC), summing to 8.4 min.", "r²SCAN single point, 22 runs: from 10 s (24 atoms, 18 k-points) to 20 s (32 atoms, 15 k-points) on 4 vCPUs (AMD EPYC), summing to 5.3 min.", "r²SCAN DFPT permittivity and Born charges with their ground state (8 atoms, 192 k-points, further k-points of its own for the field's response): 12 s on 16 vCPUs (AMD EPYC).", "phono3py and FourPhonon, phonon Boltzmann transport with three-phonon scattering and randomly sampled four-phonon processes, after a fit of force constants to given forces (8 atoms, 1,445 three-phonon q-points): 3.9 min on 16 vCPUs (Intel Xeon).", "Together these used 3.7 vCPU-hours."]}}